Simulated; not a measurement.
{"formula": "Y4SiSe3", "space_group": "Pm-3m", "property": "orbital make-up of the electronic states", "method": {"name": "r²SCAN, with Löwdin's projections of the states", "program": "our DFT code", "known_error": "In our tests on 61 crystals, our DFT code and VASP agreed within 0.05 eV on a centre and 1 point on a share nine times in ten, but another choice of orbitals often changes a share by 10 to 60% of itself, and typically moves a centre by 0.1 eV, or by 0.3 for an early metal's d and 0.7 for a metal's p."}, "notes": ["Our DFT code projects the states on free atoms' orbitals, made orthogonal by Löwdin's method, and our own script averages over energy, so counts and shares are approximate.", "A shell's centre is the mean energy of the middle 80% of its filled states, over all its element's atoms, and its marks are the means around their 10% and 90% points. Its count includes its share of the bonds, so a formally empty shell has one too.", "Energies are from the Fermi level, and states are counted down to −17 eV. A shell may have gaps between its marks, so its centre is a mean and needn't be a level. Weight in a distant band can pull a mark far out, and the centre too.", "Densities of states are of both spins, and are converged to about 5%, except beside narrow peaks and in dips. Those at the Fermi level are averaged over about 0.1 eV, so beside a steep edge they take in its tail.", "The rest of the states lies in shells that aren't named, such as most elements' outer s, or in no orbital, as between the atoms. Most metals' empty p shells aren't projected on, so their neighbours' counts and shares take in part of that weight.", "The d shell of Y is wide enough to take in part of the neighbours' states, so its weight in the filled states and at the Fermi level can be too high.", "These states are calculated without spin–orbit coupling, which would split Se 4p."], "structure": {"cell": {"a": 5.786}, "sites": [["Y", "1a", 0, 0, 0], ["Y", "3c", 0, 0.5, 0.5], ["Si", "1b", 0.5, 0.5, 0.5], ["Se", "3d", 0.5, 0, 0]], "relaxed_in": "r²SCAN", "starting_structure": "a calculated one from the Alexandria database"}, "values": {"filled_shells": {"Y 4d": {"electrons_per_atom": 2.1, "centre_eV": null, "lower_mark_eV": null, "upper_mark_eV": -0.5}, "Si 3p": {"electrons_per_atom": 3.3, "centre_eV": -2.01, "lower_mark_eV": -3.3, "upper_mark_eV": -1.1}, "Se 4p": {"electrons_per_atom": 4.6, "centre_eV": -5.03, "lower_mark_eV": -6.0, "upper_mark_eV": -4.1}}, "states_at_the_fermi_level_per_eV_per_atom": 0.32, "mean_states_per_eV_per_atom_in_ranges_from_the_fermi_level": {"−1.5 to 0 eV": 0.23, "−0.3 to 0 eV": 0.32, "0 to 0.3 eV": 0.35, "0 to 1.5 eV": 0.55}, "shares_at_the_fermi_level_percent": {"Y 4d": 81, "Se 4p": 7, "Si 3p": 5, "the rest": 7}, "states_at_the_fermi_level_per_eV_per_atom_of_its_element": {"Y 4d": 0.51, "Si 3p": 0.13, "Se 4p": 0.062}}, "ground_state": {"method": "r²SCAN", "program": "our DFT code", "energy_above_hull_meV_per_atom": 19, "magnetic_order": "none"}, "notes_on_the_results": {"notes": ["Part of Y 4d lies far down, among the s bands, which pull its lower mark down to −9.6 eV, and can pull its centre too, which comes out at −3.55 eV, so neither is given as a value.", "Within 1.5 eV of the Fermi level the density of states, per eV and atom and averaged over about 0.1 eV, is highest (0.90) at the upper end of that range. Within 1.5 eV of the Fermi level it is lowest (0.085) at −1.15 eV.", "The remaining notes are on the crystal's structure and ground state.", "The crystal lies 19 meV per atom above another structure of this formula, one built by analogy with a form of Y₄SiS₃, in space group I4/mmm."]}, "run_times": {"this_property": ["Our DFT code, r²SCAN single point with density of states (8 atoms, 6×6×6 k-mesh, 12×12×12 k-mesh for the density of states): 32 s on 4 vCPUs (Intel Xeon)."]}}